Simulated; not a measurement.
{"material": "amorphous Hf₀.₆Ca₀.₄O₁.₃₇N₀.₁₅ on 4H-SiC", "family": "amorphous insulators on GaN and silicon carbide", "design": {"channel": "4H-SiC", "host": "Hf", "guest": "Ca", "share": 0.4, "nitrogen": 0.1}, "what": "band alignment of amorphous Hf₀.₆Ca₀.₄O₁.₃₇N₀.₁₅ on 4H-SiC(0001)", "method": "The line-up is the mean of 10 stacks in r²SCAN, and the insulator's edges are the median of 6 vibrating cells in dielectric-dependent PBE0. All were quenched with the learned potential PET-MAD. The channel's edges are HSE06's, with spin–orbit coupling. The code is our DFT code, but for the channel's lattice and spin–orbit shift and the permittivity, which are VASP's. The interfaces are abrupt, with no interlayer. A stack has a gap if r²SCAN gives it over 0.3 eV at its one k-point. The others are averaged in, and the barriers are unsound if they are the majority. The optical permittivity is from r²SCAN in VASP.", "check_against_measurements": {"summary": "Barriers for holes were compared with 18 photoemission values from three groups, mostly of simple oxides on GaN. A change of insulator within one group's values was 0.63 eV off, against 1.03 eV for predicting no change, but among the metal oxides alone it was hardly better than predicting no change. Barriers for electrons failed the same check (1.6 eV off, no better than no change), and oxynitrides, the interface's own dipole and the other properties are unchecked.", "properties": {"barrier for holes": {"bar": "missed, with an error in a change of 0.63 eV, where 0.5 was allowed and predicting no change gives 1.03", "least_change_taken_as_resolved": "0.65 eV"}}, "failed": {"barrier for electrons": "an error in a change of 1.63 eV, against a bar of 0.50 and 1.60 for predicting no change"}}, "known_limit": "Against 12 measured cases on GaN and SiC, ten of this method's conduction edges were within about 0.8 eV, as often high as low. MgO's was about 3 eV too low, and that of an oxide of Al and Ti 1.5 eV too high. So a change in the barrier for electrons between insulators was no better than predicting none.", "caveats": ["By our own rule, a cell is partly crystallised if its cations' strongest Bragg peak is over half a perfect crystal's. Glassy ones have 0.15 to 0.4 of it, and some lie between.", "The hybrid's gaps of these glasses can miss those of real films by about 2 eV either way. Silica's is 9.9 eV against a measured 8.9 (Afanas'ev and Stesmans, 2000), and MgO's barriers on GaN are 2.3 eV for holes and 0.1 for electrons, against a measured 1.2 and 2.8 (Supardan and colleagues, 2019)."], "against_photoemission": "This very pair wasn't compared. In the check's HfO₂ on 4H-SiC, the insulator's conduction edge over the channel's valence edge is 0.23 eV above one group's measured value, and the barrier for holes is 0.57 eV above one group's measured value. Nitrogen moves the valence edge, and this design may miss by another amount.", "percent_of_stacks_with_a_gap": 100.0, "channel_gap_ev": 3.137, "values": {"electron_barrier_ev": 0.392, "hole_barrier_ev": 1.706, "insulator_gap_ev": 5.235, "density_g_cm3": 6.689, "optical_permittivity": 3.858}, "standard_errors_of_sampling": {"electron_barrier_ev": 0.153, "hole_barrier_ev": 0.152, "insulator_gap_ev": 0.107, "density_g_cm3": 0.079, "optical_permittivity": 0.045}, "partly_crystallised_but_counted_with_the_rest": {"stacks": "0 of 10", "cells_of_the_glass": "0 of 6"}, "definitions": "The barrier for holes is the channel's valence edge less the insulator's, and that for electrons is the insulator's conduction edge less the channel's. By our own rule, the glass's valence edge passes over one filled level for every 20 anions, which in oxides usually puts it 0.2 to 0.7 eV under the highest, and with nitrogen can put it further. Its conduction edge passes over up to as many empty levels that are spread over fewer than ten atoms.", "run_times": ["r²SCAN and HSE06 on the channel's crystal in our DFT code (8 atoms): 8 s on 16 vCPUs (Intel Xeon).", "melt, quench and vibrations of the glass with PET-MAD, 6 runs (101 atoms): 1,464 to 1,918 s each on 4 vCPUs (AMD EPYC).", "r²SCAN relaxation of the glass in our DFT code, 6 runs (101 atoms): 268 to 666 s each on 16 vCPUs (Intel Xeon).", "levels of the glass in our DFT code, once with HSE06 and twice with dielectric-dependent PBE0, 6 runs (101 atoms): 669 to 1,122 s each on 16 vCPUs (Intel Xeon).", "melt and quench of the insulator on the channel with PET-MAD, 10 runs (280 atoms): 559 to 4,342 s each on 16 vCPUs (AMD EPYC, Intel Xeon).", "r²SCAN relaxation of the stack in our DFT code, 10 runs (376 atoms): 267 to 807 s each on 16 vCPUs (Intel Xeon)."]}